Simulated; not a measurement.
{"subject": "γ-InSe with Zn on 2% of the In sites (3.4×10²⁰ cm⁻³)", "series": ["Dopants on 2% of the In sites of γ-InSe (3.4×10²⁰ cm⁻³)", "Zn on In in γ-InSe"], "host": {"name": "γ-InSe", "space_group": "R3m", "conventional_vectors_ang": {"a": [4.019, 0.0, 0.0], "b": [-2.01, 3.481, 0.0], "c": [0.0, 0.0, 25.252]}, "about": "Its lattice was relaxed beforehand in our DFT code, with r²SCAN+rVV10. It's the bulk layered crystal, and not a monolayer. Where the cell has several layers, only one holds a dopant.", "conduction_edge_at": "Z", "valence_edge_at": "Z"}, "cell": {"about": "One neutral dopant in a periodic cell with the undoped lattice, so the dopants form an ordered array, all of them substitutional, with no pairs, clusters or compensating defects. It doesn't show whether so much can be dissolved, or how much of it would be active in a real sample. In particular, one neutral dopant can't form a negative DX centre by taking another's electron.", "formula": "In49Se50Zn", "nearest_dopants_apart_ang": 14.3, "vectors_ang": [[-10.048, -5.801, 8.417], [-10.048, 5.801, -8.417], [0.0, -11.602, -8.417]]}, "structure": {"method": "r²SCAN+rVV10 in VASP 6.6.1 (our patched build), on a k-mesh of 3×3×3, through Γ, with our own optimiser. PBEsol first relaxed 12 starts with no symmetry in a cell of 64 atoms: the dopant on each of the 2 distinct sites, and on the best one or two, with its neighbours moved out or in, with a bond broken in either of two ways, and shaken. r²SCAN+rVV10 then relaxed the lowest few there, each with the symmetry that it nearly had, and the best once more with no symmetry and a bond stretched. The lowest, and up to three others that might be lower at this concentration, were then relaxed in this cell. A form with less symmetry is taken only if it's lower by about 0.03 eV. In r²SCAN+rVV10, a dopant whose valence differs from the replaced atom's began with a moment, and unless one is given lost it, or was lower without it. A hybrid's own relaxation, which wasn't run, might trap a carrier that this leaves free.", "site": "In 3a, beside 3 Se and 1 In (in its layer's lower half, along z)", "point_group": "3m", "keeps_the_site's_symmetry": true, "dopant's_move_ang": 0.15, "bonds_ang": ["Se 2.477", "Se 2.477", "Se 2.477", "In 2.643"], "the_replaced_atom's_bonds_ang": ["Se 2.645", "Se 2.645", "Se 2.645", "In 2.787"], "atoms_near_the_dopant_ang": ["Zn 0.000 0.000 0.000", "Se 1.941 -1.121 -1.055", "Se 0.000 2.242 -1.055", "Se -1.941 -1.121 -1.055", "In 0.000 0.000 2.643", "In -1.984 3.449 0.151", "In 1.995 -3.443 0.151", "In -1.995 -3.443 0.151", "In -3.980 -0.006 0.151", "In 1.985 3.449 0.151", "In 3.980 -0.006 0.151"], "other_forms": [{"energy_over_it_eV": 0.01, "site": "In 3a, beside 3 Se and 1 In (in its layer's upper half, along z)", "point_group": "3m", "keeps_the_site's_symmetry": true, "dopant's_move_ang": 0.13, "bonds_ang": ["Se 2.481", "Se 2.481", "Se 2.481", "In 2.638"]}], "notes": ["Another site or form lies close, and the other methods might prefer it."]}, "lattice_strain": {"method": "r²SCAN+rVV10 in VASP 6.6.1 (our patched build): the doped cell's stress, less the undoped cell's and corrected for the plane waves' cutoff and the forces left on its atoms, over the host's stiffness. This is the strain that would free the cell, to first order, averaged over the dopant's orientations. It includes the free carriers' own effect. The bands below are at the undoped lattice, and the gap's further change is the undoped host's under this strain, in r²SCAN+rVV10.", "known_error": "Against measured lattices, for 17 dopants in Si, Ge, diamond, GaAs, GaSb and two oxides, the median error in the strain over the dopants' density was 0.25 Å³, or 9%, with every sign right, which passed our check. In those oxides, Nb's in SrTiO₃ was 1% too large, and Sn's in In₂O₃ 37% too small. It has no layered host.", "mean_linear_strain_percent": -0.237, "by_axis_percent": {"across c": 0.075, "along c": -0.862}, "linear_strain_over_the_dopants'_density_ang3": -6.99, "gap's_further_change_eV": -0.058}, "bands": {"method": "Each method is a self-consistent run in VASP 6.6.1 (our patched build) on the structure above, with a Gaussian smearing of 0.08 eV and no spin–orbit coupling. Our own script unfolds its orbitals by projecting them on the host's Bloch states. A doped cell's band edge is where most of the weight of the host's edge state has gone, so the dopant's own states may lie in the gap beyond it. Where the dopant splits degenerate states, an edge or valley is the mean of those that fold onto one k-point of the cell. Changes are from the same cell with no dopant, and an edge's own shift is against the mean potential at the cores of the host's atoms beyond the dopant's neighbours. A share on an atom is that of the weight within all the atoms' spheres. Carriers count as free where over half of their orbital (or 35%, if that gives a whole number of them) lies on the host's few states nearest the edge, or nearly all on its nearest dozen, and the edge itself holds some. Two filled orbitals that share one such state evenly count as one. The plane waves reach 430 eV, with the PAW files In_d_GW, Se_GW and Zn_GW. The undoped host's Fermi surface for that many carriers comes from fine k-meshes of its primitive cell, in the same method, at 0 K, and gives the rigid bands' values. The unfolded band's shift and slope at 4 pairs of k-points then give the values with the dopant, and those with the same carriers in a uniform background in its place. Those points lie away from the array's Bragg planes, on HSE06's surface for the nearest of 0.5, 1, 2 or 3 carriers in the cell. An ordered array also slows an orbital just by mixing in the host's states that it folds nearby, as a random alloy wouldn't. So the slope is divided by that which the same mixture of up to 14 of the nearest would have in the rigid bands. The Fermi level and the edges keep the array's repulsion between those states, except among nearly level ones, whose mean is taken. The optical mass is ne²/ε₀ωp², with ωp unscreened, so a measured plasma edge lies lower by about √ε∞. It has no enhancement by phonons. None of these functionals has the carriers' dynamical screening, which narrows a real doped crystal's gap, and only the hybrid has part of their exchange. The absorption edge is the lowest vertical transition that the carriers don't block, whether or not it's allowed, with no excitons or band tails. The band that holds no carriers is taken to shift as its edge does. The array folds host states near the valence edge onto each other, and the dopant's self-consistent potential mixes them. The scattering potential is the root-mean-square matrix element between those that first become nearly level, about 0.27 eV from the edge and 0.62 Å⁻¹ apart, times the cell's volume. Where a second band is nearly level at the same wavevector, the mean includes the element with it too, which may be zero by symmetry. In the Born approximation the rate of scattering between them goes as its square. It isn't a mobility, and says nothing of scattering between other states. It's left out where the dopant mixes them strongly with further levels.", "known_error": "The masses missed our check against measured plasma energies: for 10 pairs of host and dopant, HSE06's median error was 32%, and the meta-GGAs' 19 to 34%. In HSE06, Mo in In₂O₃ got no mass, and counts as a miss. P in Ge was within 1%, Sn in In₂O₃ about 10% too light, C in GaAs 45% too heavy, and Nb in SrTiO₃ 65% too light. Two labs' masses for Al in ZnO themselves differ by a factor of 1.8. The rise of the absorption edge, or of the Fermi level over the valence edge, missed our check: for 10 donors in oxides and GaN, HSE06's was always above the measured one, by a median of 0.24 eV, or 82%, and the meta-GGAs' by 0.23 to 0.29 eV. It had the right order in 39 of the 41 pairs of one lab's samples that differ by over 0.05 eV. The gap's narrowing by carriers missed our check: for Si in β-Ga₂O₃ and Zn in GaAs, HSE06 gave only about 12% of that inferred from measurements, and the meta-GGAs about 5%. In our tests on F in ZnO and Al in Si, a cutoff of 620 eV with finer grids moved the meta-GGAs' change of gap, Fermi level and mass by at most 1%. For Al in 54 atoms of Si, a finer k-mesh moved HSE06's by 3%, 1% and under 1%. The array's shape matters. For 147 dopants in two shapes of cell, scaled to one concentration, r²SCAN's change of gap differed by a median of 0.012 eV (28% of it), and for one in ten by over 0.04 eV, or more than its own size. Between two shapes of cell, for 120 donors and acceptors in r²SCAN, the dopant's effect on the Fermi level differed by a median of 0.006 eV (2% of its depth), and for one in ten by over 0.04 eV (9%). Its effect on the mass differed by under 4% of the mass for nine in ten. ", "r²SCAN, a meta-GGA": {"k_mesh": "3×3×3, through Γ", "spin": "It was run without spin.", "outcome": "Each dopant gives 1 free hole to the host's valence band, or 3.4×10²⁰ cm⁻³.", "undoped_gap_eV": 0.821, "gap_change_eV": -0.036, "conduction_edge": {"shift_eV": 0.033, "weight_kept_percent": 99, "on_the_dopant_percent": 0.4}, "valence_edge": {"shift_eV": 0.069, "weight_kept_percent": 95, "on_the_dopant_percent": 1.4}, "free_holes": {"with_the_dopant": {"fermi_level_below_the_valence_edge_eV": 0.22, "fermi_level_below_the_conduction_edge_eV": 1.005, "absorption_edge's_rise_eV": 0.401, "optical_mass_in_electron_masses": 0.497, "unscreened_plasma_energy_eV": 0.971}, "undoped_in_a_uniform_background": {"gap_change_eV": 0.011, "fermi_level_below_the_valence_edge_eV": 0.239, "absorption_edge's_rise_eV": 0.466, "optical_mass_in_electron_masses": 0.488, "unscreened_plasma_energy_eV": 0.979}, "undoped_with_rigid_bands": {"fermi_level_below_the_valence_edge_eV": 0.239, "absorption_edge's_rise_eV": 0.456, "optical_mass_in_electron_masses": 0.486, "optical_mass_by_axis": {"across c": 1.41, "along c": 0.211}, "unscreened_plasma_energy_eV": 0.981, "states_at_the_fermi_level_per_eV_cm3": 2.4e+21}, "rigid_bands'_change_with_spin_orbit_coupling": {"fermi_level's_depth_eV": 0.012, "optical_mass_percent": 1}}, "band_at_the_fermi_surface": {"slope_over_the_undoped_band's": 0.98, "at_each_pair_of_k_points": [0.97, 0.98, 0.98, 0.99], "with_only_the_seven_nearest_put_down_to_the_array": 0.96, "with_the_array's_own_slowing": 0.83, "weight_kept_percent": 83, "on_the_dopant_percent": 2.6, "mostly_in_its_shell": "p", "on_the_replaced_atom_when_undoped_percent": 0.6}, "scattering_potential_for_holes_eV_ang3": 150.0}, "TASK, a meta-GGA made for band gaps": {"k_mesh": "3×3×3, through Γ", "spin": "It was run without spin.", "outcome": "Each dopant gives 1 free hole to the host's valence band, or 3.4×10²⁰ cm⁻³.", "undoped_gap_eV": 1.51, "gap_change_eV": -0.037, "conduction_edge": {"shift_eV": 0.036, "weight_kept_percent": 99, "on_the_dopant_percent": 0.3}, "valence_edge": {"shift_eV": 0.073, "weight_kept_percent": 95, "on_the_dopant_percent": 1.6}, "free_holes": {"with_the_dopant": {"fermi_level_below_the_valence_edge_eV": 0.223, "fermi_level_below_the_conduction_edge_eV": 1.697, "absorption_edge's_rise_eV": 0.396, "optical_mass_in_electron_masses": 0.547, "unscreened_plasma_energy_eV": 0.925}, "undoped_in_a_uniform_background": {"gap_change_eV": 0.012, "fermi_level_below_the_valence_edge_eV": 0.248, "absorption_edge's_rise_eV": 0.469, "optical_mass_in_electron_masses": 0.526, "unscreened_plasma_energy_eV": 0.943}, "undoped_with_rigid_bands": {"fermi_level_below_the_valence_edge_eV": 0.248, "absorption_edge's_rise_eV": 0.458, "optical_mass_in_electron_masses": 0.524, "optical_mass_by_axis": {"across c": 1.33, "along c": 0.237}, "unscreened_plasma_energy_eV": 0.945, "states_at_the_fermi_level_per_eV_cm3": 2.3e+21}}, "band_at_the_fermi_surface": {"slope_over_the_undoped_band's": 0.96, "at_each_pair_of_k_points": [0.94, 0.96, 0.96, 0.97], "with_only_the_seven_nearest_put_down_to_the_array": 0.94, "with_the_array's_own_slowing": 0.8, "weight_kept_percent": 80, "on_the_dopant_percent": 2.9, "mostly_in_its_shell": "p", "on_the_replaced_atom_when_undoped_percent": 0.5}, "scattering_potential_for_holes_eV_ang3": 170.0}, "LAK, a meta-GGA made for gaps and bonding": {"k_mesh": "3×3×3, through Γ", "spin": "It was run without spin.", "outcome": "Each dopant gives 1 free hole to the host's valence band, or 3.4×10²⁰ cm⁻³.", "undoped_gap_eV": 1.159, "gap_change_eV": -0.04, "conduction_edge": {"shift_eV": 0.033, "weight_kept_percent": 99, "on_the_dopant_percent": 0.4}, "valence_edge": {"shift_eV": 0.073, "weight_kept_percent": 95, "on_the_dopant_percent": 1.6}, "free_holes": {"with_the_dopant": {"fermi_level_below_the_valence_edge_eV": 0.215, "fermi_level_below_the_conduction_edge_eV": 1.334, "absorption_edge's_rise_eV": 0.385, "optical_mass_in_electron_masses": 0.518, "unscreened_plasma_energy_eV": 0.951}, "undoped_in_a_uniform_background": {"gap_change_eV": 0.009, "fermi_level_below_the_valence_edge_eV": 0.237, "absorption_edge's_rise_eV": 0.455, "optical_mass_in_electron_masses": 0.504, "unscreened_plasma_energy_eV": 0.964}, "undoped_with_rigid_bands": {"fermi_level_below_the_valence_edge_eV": 0.237, "absorption_edge's_rise_eV": 0.446, "optical_mass_in_electron_masses": 0.503, "optical_mass_by_axis": {"across c": 1.44, "along c": 0.219}, "unscreened_plasma_energy_eV": 0.965, "states_at_the_fermi_level_per_eV_cm3": 2.4e+21}}, "band_at_the_fermi_surface": {"slope_over_the_undoped_band's": 0.97, "at_each_pair_of_k_points": [0.96, 0.97, 0.97, 0.98], "with_only_the_seven_nearest_put_down_to_the_array": 0.95, "with_the_array's_own_slowing": 0.81, "weight_kept_percent": 81, "on_the_dopant_percent": 3.0, "mostly_in_its_shell": "p", "on_the_replaced_atom_when_undoped_percent": 0.6}, "scattering_potential_for_holes_eV_ang3": 160.0}, "no_result": {"HSE06": "It wasn't run in this cell."}, "agreement": "The methods agree on the number of free carriers. At the undoped lattice the gap narrows in r²SCAN, TASK and LAK. Against the rigid bands', the optical mass changes by no more than 8% in r²SCAN, TASK and LAK."}, "run_times": ["PBEsol relaxation of a doped cell in VASP, 12 runs (64 atoms): 183 to 442 s each on 16 vCPUs (AMD EPYC, Intel Xeon).", "r²SCAN+rVV10 relaxation of a doped cell in VASP, 5 runs (64 to 100 atoms): 2,498 to 9,432 s each on 32 vCPUs (AMD EPYC, Intel Xeon).", "r²SCAN bands of the doped cell in VASP (100 atoms): 4,791 s on 32 vCPUs (AMD EPYC).", "r²SCAN bands of the undoped cell in VASP (100 atoms): 5,539 s on 32 vCPUs (AMD EPYC).", "r²SCAN bands of the undoped cell with carriers in a uniform background in VASP (100 atoms): 4,603 s on 32 vCPUs (Intel Xeon).", "TASK bands of the doped cell in VASP (100 atoms): 3,339 s on 32 vCPUs (AMD EPYC).", "TASK bands of the undoped cell in VASP (100 atoms): 4,850 s on 32 vCPUs (AMD EPYC).", "TASK bands of the undoped cell with carriers in a uniform background in VASP (100 atoms): 4,993 s on 32 vCPUs (AMD EPYC).", "LAK bands of the doped cell in VASP (100 atoms): 5,266 s on 32 vCPUs (Intel Xeon).", "LAK bands of the undoped cell in VASP (100 atoms): 2,919 s on 32 vCPUs (AMD EPYC).", "LAK bands of the undoped cell with carriers in a uniform background in VASP (100 atoms): 3,979 s on 32 vCPUs (AMD EPYC).", "r²SCAN+rVV10 stress of the doped cell in VASP (100 atoms): 3,927 s on 32 vCPUs (Intel Xeon).", "r²SCAN+rVV10 stress of the undoped cell in VASP (100 atoms): 3,853 s on 32 vCPUs (Intel Xeon)."]}